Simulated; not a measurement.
{"title": "On amorphous SiO₂ with 4.1 F per nm², CCl₄ hands one Cl to one Si atom, and leaves with one of the surface's halogen atoms", "sort": "barrier of a ligand exchange", "process": "A model of a step in thermal atomic layer etching. Materials and reagents are varied systematically, so this pair needn't be a known or workable etch.", "equation": "F* + CCl₄ → Cl* + CFCl₃", "notation": "A star marks what is bound to the surface. Each gas is the one written molecule, though some would condense or form dimers, as those of Al and Ga do strongly.", "surface": "amorphous SiO₂ with 4.1 F per nm². The reacting atom is one of the top Si atoms, chosen for its bonds to F. It starts with 3 O and 1 F as neighbours, of which 1 F is terminal. Only paths that hand the ligand to that atom were searched.", "series": [{"series": "On fluorides and fluorinated surfaces, CCl₄ hands one Cl to a metal atom, and leaves with one of the surface's halogen atoms", "what_changes": "the surface", "here": "amorphous SiO₂ with 4.1 F per nm²"}, {"series": "On amorphous SiO₂ with 4.1 F per nm², a reagent hands one Cl to one Si atom, and leaves with one of the surface's halogen atoms", "what_changes": "the reagent", "here": "CCl₄"}, {"series": "On amorphous SiO₂ with 4.1 F per nm², MCl₄ hands one Cl to one Si atom, and leaves with one of the surface's halogen atoms", "what_changes": "the central atom M", "here": "C"}], "method": {"slab": "The slab was cut from a glass that the learned potential PET-MAD-S 1.6 quenched from the melt, and that r²SCAN+rVV10 relaxed to zero stress. Its lower part is held, and the cut bonds there are capped with H or OH. That potential chose which silanols to condense, and annealed the top, and r²SCAN+rVV10 then chose among several forms. F took the place of every silanol's OH, and one Si bears two. A search with that potential then led to a lower form of its top, which DFT confirmed and relaxed. For this record DFT relaxed all but the 43 held atoms of the slab's 95 (Si₂₉H₆O₅₄F₆), in a periodic cell of 12.05 by 12.04 Å at 91° (1.45 nm²) that is 27.5 Å high.", "dft": "Plane-wave PAW DFT, with a cutoff of 570 eV (around which the plane waves fade out), the Γ point alone, Gaussian smearing of 0.02 eV and a dipole correction. Each gas is one molecule in a box, at the same cutoff. Structures were converged on r²SCAN+rVV10's own forces, to 0.03 eV/Å unless a doubt says otherwise, by our optimiser, in which a learned potential only chooses the next point. Each energy is then a single point with a search for lower electronic states, magnetic ones included. The values in HSE06-D3(BJ), rev-vdW-DF2 and RPBE are such single points on r²SCAN+rVV10's structures, and not those methods' own minima or saddles. RPBE has no dispersion term, so can put a state that dispersion binds, as it does a large adsorbed molecule, far too high.", "search": "Paths were searched with the potential PET-MAD (PET-MAD-S 1.6, learned from r²SCAN without spin), with D3(BJ) added. From 4 choices of reacting atoms it relaxed 224 poses with the bonds half made, tried to climb from 32 of them to saddles, and drove the bonds from 20 other starts, and found 8 paths, repeats included. 4 of the lowest paths were then tried in the DFT run that was kept. The record gives one that runs downhill from the gas if there is one, and otherwise the lowest, preferring those without side reactions. Each saddle has a negative curvature in DFT, and was followed down on both sides. A lower path, or another reaction altogether, may exist. Any barrier between the gas and the path's start wasn't searched for in DFT. Where a path's products lie above its saddle, it was ranked mostly by their energy in the potential. The potential also searched for deeper bound states, from about 30 starts in which the ligand had already passed. By the potential, none was deep enough for its rise to the products to exceed the path's largest.", "clusters": "A value “on a cluster” is the slab's in HSE06-D3(BJ), plus the named method's less HSE06-D3(BJ)'s on CH3Cl4FO3Si, which is cut from each structure around the reacting atoms, with H on its 3 cut bonds. A gas is its own cluster. Those runs are the DFT code's, all-electron and scalar-relativistic, with the functionals in x2c-TZVPPall with added diffuse functions, and with no counterpoise correction. CCSD(T) is on restricted Hartree–Fock orbitals, with a frozen core and frozen natural orbitals, in x2c-TZVPPall, and MP2 adds the step to x2c-QZVPPall with diffuse functions, without extrapolating. Whatever the cluster leaves out, such as most of a molecule's binding by dispersion, stays the hybrid's. As a test of the cut, the change from r²SCAN+rVV10 to HSE06-D3(BJ) in the reaction energy differs by 0.02 eV between cluster and slab, or 7% of that value.", "zero_point_terms": "They are harmonic, from the vibrations of 10 atoms at and around the reacting bonds, with all the others held.", "warnings": "The optimiser's points go through the program's interface for dynamics, which can warn of a trajectory's energy whenever the search jumps to an unrelated structure. A real change of electronic state at a given structure shows against its single point, and is then listed as a doubt."}, "known_errors": ["This sort missed our check against the temperatures at which chlorosilanes begin to exchange Cl for F on fluoride powders, which tests only an order. Over 14 cases, the path's highest point over the free reagent in r²SCAN+rVV10 put 16 of 22 like pairs (73%) in the measured order, where the mark was 75% and chance gives 50%. No other reagent or sort of surface was tested. Si(CH₃)₄, which doesn't react, lay above SiCl₄ on 5 of the 5 fluorides that have both values, where the mark was 5 of 6. No single step's measured barrier was found.", "A search with twice the effort and another seed led DFT to a highest saddle or a product over 0.1 eV lower in 8 of 28 repeated cases (by up to 1.19 eV), and to another sort of outcome in 3. On bare oxides alone, it found a lower one in 4 of 7. A finer k-mesh changed 14 cases' energies by 0.003 eV on average (0.4% of their mean size), and by at most 0.01.", "Molecules and crystals passed our check of the changes between like cases, against measured or tabulated enthalpies, which include the vibrations that these energies lack. r²SCAN+rVV10's mean errors, with their shares of the enthalpies' mean size, were 0.17 eV (5%) for 19 sublimations of halides, 0.10 eV (9%) for 13 gaseous dimers and adducts, 0.31 eV (33%) for 9 gas reactions that each exchange two to four F for Cl (half of it from InF₃ alone) and 0.33 eV (35%) for 4 reactions that form gaseous acetylacetonates. In the first two groups its values mostly lie above the enthalpies. On r²SCAN+rVV10's structures the four shares were 4, 8, 50 and 52% in HSE06-D3(BJ); 11, 10, 39 and 46% in rev-vdW-DF2; 43, 42, 41 and 53% in RPBE; 4, 5, 35 and 24% in ωB97M-V.", "Energies are electronic ones, extrapolated to no smearing, with no zero-point, thermal or entropy terms and no spin–orbit coupling. They hold for this slab and coverage, and the slab's size wasn't varied for this case."], "doubts": ["Some of these results are doubtful; see the notes after them."], "reacting_bonds": {"site_and_mechanism": "C goes to a terminal F of the same Si atom", "bonds_to_form": ["Cl97–Si75", "C96–F90"], "bonds_to_break": ["C96–Cl97"], "bonds_free_to_break_or_stay": ["F90–Si75"]}, "outcome": "One saddle was found on the path. The path goes by way of an ion pair: in intermediate 1, CCl₃ is held as a cation, with a Bader charge of +0.9.", "values": [{"quantity": "barrier, for a part of the step"}, {"quantity": "saddle's energy from the gas, for a part of the step"}, {"quantity": "reverse barrier, for a part of the step"}, {"quantity": "largest rise, for a part of the step"}, {"quantity": "adsorption energy", "definition": "The energy of the adsorbed complex less that of the reactants apart. It's negative where the gas binds, before it reacts. Only places near the reacting sites were searched.", "eV": {"r²SCAN+rVV10": -0.5, "CCSD(T) on a cluster": -0.55, "HSE06-D3(BJ)": -0.56, "rev-vdW-DF2": -0.42, "RPBE": 0.39, "ωB97M-V on a cluster": -0.56}, "agreement": "The slab's 3 methods with dispersion agree on the sign, and span 0.14 eV, or 28% of r²SCAN+rVV10's value. RPBE, without dispersion, has the opposite sign to r²SCAN+rVV10.", "zero_point_term_to_add_eV": {"r²SCAN+rVV10": 0.02}}, {"quantity": "reaction energy", "definition": "The energy of the products apart less that of the reactants apart. It's negative where the step releases energy. The surface after was relaxed from this path's end, and may not be in its lowest form.", "eV": {"r²SCAN+rVV10": 0.31, "CCSD(T) on a cluster": 0.46, "HSE06-D3(BJ)": 0.28, "rev-vdW-DF2": 0.36, "RPBE": 0.3, "ωB97M-V on a cluster": 0.31}, "agreement": "The slab's 3 methods with dispersion agree on the sign, and span 0.08 eV, or 26% of r²SCAN+rVV10's value. RPBE, without dispersion, has the same sign as r²SCAN+rVV10.", "zero_point_term_to_add_eV": {"r²SCAN+rVV10": 0.01}}, {"quantity": "reaction energy before anything leaves", "definition": "The energy of the path's end less that of the reactants apart.", "eV": {"r²SCAN+rVV10": 0.08, "CCSD(T) on a cluster": 0.28, "HSE06-D3(BJ)": 0.11, "rev-vdW-DF2": 0.31, "RPBE": 1.79, "ωB97M-V on a cluster": 0.11}, "agreement": "The slab's 3 methods with dispersion agree on the sign, and span 0.23 eV. RPBE, without dispersion, has the same sign as r²SCAN+rVV10.", "zero_point_term_to_add_eV": {"r²SCAN+rVV10": 0.04}}, {"quantity": "desorption energy of what leaves", "definition": "The energy of the products apart less that of the path's end. It includes the surface's relaxation afterwards, and no barrier to it was searched for.", "eV": {"r²SCAN+rVV10": 0.23, "CCSD(T) on a cluster": 0.19, "HSE06-D3(BJ)": 0.18, "rev-vdW-DF2": 0.04, "RPBE": -1.48, "ωB97M-V on a cluster": 0.2}, "agreement": "The slab's 3 methods with dispersion agree on the sign, and span 0.19 eV, or 83% of r²SCAN+rVV10's value. RPBE, without dispersion, has the opposite sign to r²SCAN+rVV10.", "zero_point_term_to_add_eV": {"r²SCAN+rVV10": -0.03}}], "notes": ["Where two minima follow each other on the path, the saddle between them wasn't located. They can differ in conformation or in bonding.", "The first search's path had its top at +1.78 eV from the reactants apart in r²SCAN+rVV10, and a saddle at which none of the step's bonds was clearly changing. So the search was repeated from another seed. That gave a path whose saddles and end reach +1.79 eV, and whose reaction energy is +0.31 eV. It may have had no saddle, or a higher start. It was less sound or not clearly better, so this record gives the first. The first's reaction energy is +0.31 eV.", "No rate is given, since the barrier or the vibrations that were calculated don't support one."], "states": {"about": "All of these are r²SCAN+rVV10's, unless a key names another method. An atom's number is its place in the cell, and a bonded neighbour is any atom within about 1.3 times the sum of the covalent radii, which at a saddle can be a mere contact. Energies count from the surface before the step, with any arriving gas far away. An imaginary wavenumber is from DFT's curvature along a direction that the optimiser's model gave, so its size is a lower limit. A slab's gap and edges are those of the whole thin slab at its k-points, surface states and underside included, so they aren't the material's own. Where a molecule has no bound empty level, its LUMO is a state of its box. The dipole is the whole cell's, and is positive where its positive end is on top.", "in_order": [{"state": "the surface before the step", "is": "a minimum", "lengths_Å": {"F90–Si75": 1.56}, "bonded_neighbours_Å": {"Si75": "F90 1.56, O89 1.61, O80 1.61, O73 1.61", "F90": "Si75 1.56"}, "bader_charges_e": {"Si75": 3.37, "F90": -0.85}, "gap_eV": {"r²SCAN+rVV10": 6.57, "HSE06-D3(BJ)": 7.71}, "band_edges_from_the_vacuum_eV": {"r²SCAN+rVV10": {"highest_filled": -9.01, "lowest_empty": -2.44}, "HSE06-D3(BJ)": {"highest_filled": -9.99, "lowest_empty": -2.28}}, "dipole_e_Å": -1.03}, {"state": "the arriving gas", "is": "a molecule of CCl₄", "lengths_Å": {"C96–Cl97": 1.77}, "bonded_neighbours_Å": {"C96": "Cl100 1.77, Cl99 1.77, Cl98 1.77, Cl97 1.77", "Cl97": "C96 1.77"}, "bader_charges_e": {"C96": 0.54, "Cl97": -0.13}, "homo_lumo_gap_eV": {"r²SCAN+rVV10": 5.31, "HSE06-D3(BJ)": 6.55}}, {"state": "the adsorbed complex", "is": "a minimum off the path, the lowest that was found with the gas whole, which may lie at another site", "energy_eV": -0.5, "lengths_Å": {"C96–Cl97": 1.78, "Cl100–F93": 3.1, "Cl100–F91": 3.19}, "bonded_neighbours_Å": {"F91": "Si71 1.57", "F93": "Si72 1.58", "C96": "Cl98 1.76, Cl100 1.77, Cl97 1.78, Cl99 1.78", "Cl97": "C96 1.78", "Cl100": "C96 1.77"}, "bader_charges_e": {"F91": -0.86, "F93": -0.86, "C96": 0.54, "Cl97": -0.14, "Cl100": -0.12, "sum over the atoms from the gas": 0.03}, "gap_eV": {"r²SCAN+rVV10": 5.21, "HSE06-D3(BJ)": 6.47}, "dipole_e_Å": -0.94}, {"state": "the path's start", "is": "a minimum", "energy_eV": -0.4, "lengths_Å": {"Cl97–Si75": 4.02, "C96–F90": 3.93, "C96–Cl97": 1.77, "F90–Si75": 1.57}}, {"state": "intermediate 1", "is": "a minimum", "energy_eV": 1.73, "lengths_Å": {"Cl97–Si75": 2.13, "C96–F90": 3.5, "C96–Cl97": 3.05, "F90–Si75": 1.71}}, {"state": "the saddle", "is": "a saddle", "energy_eV": 1.78, "lengths_Å": {"Cl97–Si75": 2.11, "C96–F90": 3.15, "C96–Cl97": 3.47, "F90–Si75": 1.71}, "angles_deg": {"C96–Cl97–Si75": 88, "F90–Si75–Cl97": 88, "Cl97–C96–F90": 48, "Si75–F90–C96": 107}, "imaginary_wavenumber_per_cm": 63, "bonded_neighbours_Å": {"Si75": "O73 1.67, O89 1.68, O80 1.71, F90 1.71, Cl97 2.11", "F90": "Si75 1.71", "C96": "Cl98 1.63, Cl99 1.65, Cl100 1.65", "Cl97": "Si75 2.11"}, "bader_charges_e": {"Si75": 3.32, "F90": -0.88, "C96": 0.53, "Cl97": -0.79}, "gap_eV": {"r²SCAN+rVV10": 0.65, "HSE06-D3(BJ)": 1.73}, "dipole_e_Å": -0.72}, {"state": "the path's end", "is": "a minimum", "energy_eV": 0.08, "lengths_Å": {"Cl97–Si75": 2.01, "C96–F90": 1.36, "C96–Cl97": 3.88, "F90–Si75": 2.94}, "bonded_neighbours_Å": {"Si75": "O80 1.62, O73 1.62, O89 1.62, Cl97 2.01", "F90": "C96 1.36", "C96": "F90 1.36, Cl100 1.75, Cl99 1.76, Cl98 1.77", "Cl97": "Si75 2.01"}, "bader_charges_e": {"Si75": 3.3, "F90": -0.67, "C96": 1.03, "Cl97": -0.77}, "gap_eV": {"r²SCAN+rVV10": 5.68, "HSE06-D3(BJ)": 6.91}, "dipole_e_Å": -0.92}, {"state": "the surface after the step", "is": "a minimum", "lengths_Å": {"Cl97–Si75": 2.01}, "bonded_neighbours_Å": {"Si75": "O89 1.61, O80 1.62, O73 1.62, Cl97 2.01", "Cl97": "Si75 2.01"}, "bader_charges_e": {"Si75": 3.3, "Cl97": -0.77}, "gap_eV": {"r²SCAN+rVV10": 6.57, "HSE06-D3(BJ)": 7.49}, "band_edges_from_the_vacuum_eV": {"r²SCAN+rVV10": {"highest_filled": -8.92, "lowest_empty": -2.36}, "HSE06-D3(BJ)": {"highest_filled": -9.68, "lowest_empty": -2.19}}, "dipole_e_Å": -0.96}, {"state": "the leaving gas", "is": "a molecule of CCl₃F", "lengths_Å": {"C96–F90": 1.34}, "bonded_neighbours_Å": {"F90": "C96 1.34", "C96": "F90 1.34, Cl100 1.77, Cl99 1.77, Cl98 1.77"}, "bader_charges_e": {"F90": -0.65, "C96": 1.07}, "homo_lumo_gap_eV": {"r²SCAN+rVV10": 5.68, "HSE06-D3(BJ)": 6.89}}]}, "structures": {"about": "Positions in Å of the reacting groups and the atoms that hold them, with the vacuum along +z. The minima and saddles are r²SCAN+rVV10's. The slab is periodic in its plane, so two bonded atoms may be printed a cell apart.", "the path's start": "O73 2.70 8.68 15.07; Si75 1.74 7.46 15.52; O80 0.30 8.02 15.95; O89 1.56 6.38 14.33; F90 2.39 6.74 16.75; C96 1.69 2.87 16.84; Cl97 0.38 4.03 17.11; Cl98 3.24 3.59 17.30; Cl99 1.74 2.45 15.11; Cl100 1.40 1.41 17.80", "the saddle": "O73 2.70 8.72 15.17; Si75 1.96 7.26 15.47; O80 0.50 8.02 15.95; O89 1.15 6.40 14.28; F90 3.39 6.46 14.99; C96 2.99 3.41 15.64; Cl97 2.12 6.30 17.35; Cl98 3.93 3.79 14.35; Cl99 1.36 3.25 15.48; Cl100 3.70 3.15 17.11", "the path's end": "O73 2.63 8.65 15.04; Si75 1.62 7.49 15.55; O80 0.22 8.16 16.01; O89 1.29 6.46 14.35; F90 3.90 6.07 14.35; C96 4.64 4.93 14.42; Cl97 2.39 6.55 17.14; Cl98 4.69 4.28 12.78; Cl99 3.84 3.79 15.50; Cl100 6.22 5.39 15.02"}, "notes_on_the_results": {"doubts": ["This is one patch of 1.5 nm² of one glass, whose sites differ from each other and from other patches'. It has strained small rings, and hollows about 5 Å deep. Its highest filled level lies at its back.", "C96–Cl97 parted between the path's start and intermediate 1, where no saddle was located, so the saddles given are those of other parts of the step.", "Intermediate 1 lies 2.13 eV above the path's start. No path up to it was converged, so a higher saddle may lie there."]}, "run_times": ["search for a molecule's low forms with the learned potential OrbMol-v2, 2 runs (5 atoms): 11 to 14 s each on 8 vCPUs (AMD EPYC, Intel Xeon).", "search for the step's paths with the learned potential PET-MAD and D3(BJ), 2 runs (100 atoms): 5,538 to 11,581 s each on 16 vCPUs (AMD EPYC).", "r²SCAN+rVV10 relaxation, with the learned potential PET-MAD choosing the steps, 12 runs (95 to 100 atoms): 40 to 134 s each on 16 vCPUs (AMD EPYC, AMD EPYC 9755, Intel Xeon, Intel Xeon Platinum 8259CL).", "r²SCAN+rVV10 single point, with a search for lower electronic states, 28 runs (95 to 100 atoms): 45 to 235 s each on 16 vCPUs (AMD EPYC, AMD EPYC 9755, Intel Xeon, Intel Xeon 6975P-C).", "r²SCAN+rVV10 relaxation of a molecule in the DFT code, with the learned potential PET-MAD choosing the steps, 4 runs (5 atoms): 18 to 59 s each on 8 vCPUs (AMD EPYC, AMD EPYC 9755, Intel Xeon).", "r²SCAN+rVV10 single point of a molecule in the DFT code, with a search for lower electronic states, 6 runs (5 atoms): 24 to 69 s each on 8 vCPUs (AMD EPYC, AMD EPYC 9755, Intel Xeon).", "r²SCAN+rVV10 search for saddles and their ends in the DFT code, with the learned potential PET-MAD choosing the steps, 3 runs (100 atoms): 1,892 to 4,403 s each on 16 vCPUs (AMD EPYC).", "rev-vdW-DF2 single point of a molecule in the DFT code, with a search for lower electronic states, 4 runs (5 atoms): 20 to 23 s each on 8 vCPUs (AMD EPYC).", "RPBE single point of a molecule in the DFT code, with a search for lower electronic states, 4 runs (5 atoms): 8 to 11 s each on 8 vCPUs (AMD EPYC).", "HSE06-D3(BJ) single point of a molecule in the DFT code, with a search for lower electronic states, 4 runs (5 atoms): 16 to 28 s each on 8 vCPUs (AMD EPYC).", "rev-vdW-DF2 single point, with a search for lower electronic states, 3 runs (95 atoms): 32 to 65 s each on 16 vCPUs (AMD EPYC).", "RPBE single point, with a search for lower electronic states, 3 runs (95 atoms): 28 to 64 s each on 16 vCPUs (AMD EPYC, Intel Xeon).", "HSE06-D3(BJ) single point, with a search for lower electronic states, 2 runs (95 atoms): 13 s each on one H200.", "rev-vdW-DF2 single points on 4 structures in the DFT code, with a search for lower electronic states (100 atoms): 275 s on 16 vCPUs (Intel Xeon).", "RPBE single points on 4 structures in the DFT code, with a search for lower electronic states (100 atoms): 153 s on 16 vCPUs (AMD EPYC).", "HSE06-D3(BJ) single points on 4 structures in the DFT code, with a search for lower electronic states (100 atoms): 55 s on one H100.", "r²SCAN+rVV10 force constants by finite differences in the DFT code, 10 runs (95 to 100 atoms): 213 to 1,314 s each on 16 vCPUs (AMD EPYC, AMD EPYC 9755, Intel Xeon).", "r²SCAN+rVV10 force constants by finite differences in the DFT code, 2 runs (5 atoms): 84 to 92 s each on 8 vCPUs (AMD EPYC).", "rev-vdW-DF2 single points on 5 structures in the DFT code, with a search for lower electronic states (100 atoms): 345 s on 16 vCPUs (Intel Xeon 6975P-C).", "RPBE single points on 5 structures in the DFT code, with a search for lower electronic states (100 atoms): 234 s on 16 vCPUs (Intel Xeon).", "HSE06-D3(BJ) single points on 5 structures in the DFT code, with a search for lower electronic states (100 atoms): 84 s on one H100.", "search for bound states with the learned potential PET-MAD and D3(BJ) (100 atoms): 192 s on 16 vCPUs (Intel Xeon).", "ωB97M-V single point, with a search for lower electronic states (95 atoms): 22 s on one H200.", "search for low forms with the learned potential PET-MAD and D3(BJ) (95 atoms): 920 s on 16 vCPUs (Intel Xeon).", "HSE06-D3(BJ) single point, with a search for lower electronic states (95 atoms): 477 s on 16 vCPUs (Intel Xeon).", "ωB97M-V single point, with a search for lower electronic states (95 atoms): 462 s on 16 vCPUs (AMD EPYC).", "r²SCAN+rVV10 relaxation of a molecule in the DFT code, with the learned potential OrbMol-v2 choosing the steps, 2 runs (5 atoms): 18 to 26 s each on 16 vCPUs (AMD EPYC).", "ωB97M-V single point of a molecule in the DFT code, with a search for lower electronic states, 2 runs (5 atoms): 104 to 234 s each on 8 vCPUs (AMD EPYC, Intel Xeon).", "single points of a molecule or a capped cluster in HSE06-D3(BJ), ωB97M-V, r²SCAN+rVV10, in a triple-zeta basis, in the DFT code, 7 runs (5 to 13 atoms): 5 to 20 s each on 8 vCPUs (AMD EPYC, Intel Xeon).", "CCSD(T) of a molecule or a capped cluster in a triple-zeta basis, with MP2 in a quadruple-zeta one, in the DFT code, 4 runs (5 to 8 atoms): 15 to 33 s each on 8 vCPUs (AMD EPYC, AMD EPYC 9755).", "CCSD(T) of a molecule or a capped cluster in a triple-zeta basis, with MP2 in a quadruple-zeta one, in the DFT code, 3 runs (13 atoms): 41 to 59 s each on 32 vCPUs (AMD EPYC, Intel Xeon, Intel Xeon 6975P-C)."]}